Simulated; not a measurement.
{"formula": "MnRhVSe4", "space_group": "P1", "property": "magnetic ground state among collinear orders", "method": {"name": "r²SCAN", "program": "dft", "known_error": "On insulators without a U in our tests, it told rightly whether a magnet has a net moment or is an antiferromagnet in 124 of 135, missed measured ordered moments by 0.4 μB on average, and gave an order to 9 of 22 that really have none. Its competing phases and elements may have used one too. Put on one zero, their energies agreed within 0.13 meV per atom in nine of ten, but about one magnetic run in fifty ended in another state."}, "notes": ["The moments are spins alone, and a site's is that within a sphere whose radius is about 0.4 of its atom's shortest bond.", "A label such as Se4 counts that element's sites, in the structure's order."], "caution": "Some of these results are doubtful; see the notes after them.", "structure": {"cell": {"a": 3.708, "b": 6.268, "c": 6.915, "alpha": 114.5, "beta": 104.82, "gamma": 92.74}, "sites": [["Mn", "1a", 0, 0, 0], ["Rh", "1a", 0.7085, 0.7319, 0.4823], ["V", "1a", 0.2866, 0.3027, 0.5057], ["Se", "1a", 0.0777, 0.4794, 0.2455], ["Se", "1a", 0.3399, 0.024, 0.7094], ["Se", "1a", 0.6387, 0.9865, 0.2741], ["Se", "1a", 0.8996, 0.5512, 0.7515]], "relaxed_in": "r²SCAN", "starting_structure": "a calculated one from the Open Quantum Materials Database"}, "values": {"magnetic_order": "antiferromagnetic", "kind_of_order_is_decided_in_this_method": true, "net_moment_μB_per_formula_unit": 0.0, "site_moments_μB": {"Mn": [4.19, -4.19], "Rh": [0.07, -0.07], "V": [1.78, -1.78, 1.75, -1.75], "Se4": [0.03, -0.03], "Se2": [0.03, -0.03], "Se1": [0.05, -0.05]}, "list_of_orders_from_another_structure_or_filling": [{"order": "parallel spins", "energy_meV_per_magnetic_atom": 0}, {"order": "spins opposed in all of the Mn–V pairs at 3.14 Å, all of the Mn–Mn pairs at 3.73 Å, half of the Mn–V pairs at 4.51 Å, none at 4.87 Å and all of the Mn–Mn pairs at 6.28 Å", "energy_meV_per_magnetic_atom": 8.2}, {"order": "the ground state's order (spins opposed in all of the Mn–V pairs at 3.14 Å, all of the Mn–Mn pairs at 3.73 Å, half of the Mn–V pairs at 4.51 Å, none at 4.87 Å and half of the Mn–Mn pairs at 6.28 Å)", "energy_meV_per_magnetic_atom": 8.9}, {"order": "Mn opposed to V (spins opposed in all of the Mn–V pairs at 3.14 Å, none of the Mn–Mn pairs at 3.73 Å, all of the Mn–V pairs at 4.51 Å, all at 4.87 Å and none of the Mn–Mn pairs at 6.28 Å)", "energy_meV_per_magnetic_atom": 33}]}, "ground_state": {"method": "r²SCAN", "program": "dft", "energy_above_hull_meV_per_atom": 42}, "notes_on_the_results": {"notes": ["By their coarse meshes of k-points, the list's energies can be several meV off.", "The runs in the list of orders had another structure, spin state or filling of the orbitals than the ground state, so their energies don't measure the coupling of its spins.", "The crystal's relaxation began in space group Cm with 7 atoms in the primitive cell, and didn't keep that symmetry.", "Spins are opposed in all of the Mn–V pairs at 3.06 Å and in all of the Mn–Mn pairs at 3.71 Å.", "This is the lowest state found from 13 collinear starts. The list's distances and energies, per Mn or V atom, are from rougher runs with fewer k-points, on the structure to which parallel spins first relaxed. With the two compared states relaxed and with the full k-points, this state lies 18.8 meV per Mn or V atom below parallel spins. The list leaves out further states, from +10.3 up.", "This order ends lower than in the list, after a relaxation that strains the crystal by up to 2.8% and shifts atoms by up to 0.16 Å.", "Parallel spins gain 30 meV per Mn or V atom by a distortion that changes the crystal's symmetry, to which an opposed order led, and the comparison allows for that.", "Calculated moments can open a gap as narrow as this crystal's in one that is really a metal, as r²SCAN's do in TaSe₂, though a real gap may also be wider."]}}